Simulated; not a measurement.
{"formula": "Si3N4", "space_group": "P31c", "property": "point defect", "of": {"defect": "Cr on Si's site", "site": ["Si", "6c", 0.082, 0.5125, 0]}, "method": {"name": "HSE06 supercell at one k-point, with the atoms relaxed from where r²SCAN left them after a search in PBEsol, and corrected for its size, with r²SCAN's changes of energy in a larger supercell of 168 atoms", "program": "VASP 6.6.1, with our DFT code for the band gap and the permittivities, and pydefect 0.10.1 for the correction", "known_error": "Twelve levels of V to Ni in five semiconductors, none an oxide or halide, lay 0.2 eV too near the valence band on average and up to 0.75; those tests had no larger supercell and no relaxation in the hybrid."}, "notes": ["Only the nearest neighbours are listed, so longer bonds may be left out. An element's sites are numbered in the order in which the structure lists them.", "The remaining notes are on the crystal's structure and ground state.", "The gap in r²SCAN is typically 20 to 30% too narrow, by our tests."], "caution": "Some of these results are doubtful; see the notes after them.", "structure": {"cell": {"a": 7.752, "c": 5.62}, "sites": [["Si", "6c", 0.082, 0.5125, 0], ["Si", "6c", 0.0863, 0.8329, 0.2921], ["N", "2a", 0, 0, 0.2927], ["N", "2b", "1/3", "2/3", 0.9444], ["N", "6c", 0.0034, 0.6852, 0.0386], ["N", "6c", 0.0455, 0.3902, 0.2727]], "relaxed_in": "r²SCAN", "starting_structure": "a calculated one from the Materials Project"}, "values": {"host_band_gap_eV": 6.13, "stable_charges": [1, 0, -1, -2], "transition_levels": [{"charges": "+1/0", "above_valence_band_eV": 0.37, "below_conduction_band_eV": 5.77}, {"charges": "0/-1", "above_valence_band_eV": 2.95, "below_conduction_band_eV": 3.19}, {"charges": "-1/-2", "above_valence_band_eV": 4.57, "below_conduction_band_eV": 1.57}], "capture_of_a_carrier": {"charge_before": 0, "captures": "electron", "zero_phonon_line_eV": 3.19, "relaxation_energy_eV": 0.9, "mean_phonon_energy_meV": 107, "huang_rhys_factor": 8.4, "classical_barrier_to_nonradiative_capture_eV": 1.44, "emission_peak_if_radiative_eV": 2.28, "emission_width_at_300_K_eV": 0.74}}, "ground_state": {"method": "r²SCAN", "program": "our DFT code", "energy_above_hull_meV_per_atom": 0, "magnetic_order": "none"}, "notes_on_the_results": {"notes": ["Charges from +2 to −4 were calculated, in a supercell of 84 atoms whose images lie 9.6 Å apart. There, at one mean-value k-point, away from Γ, VASP relaxed 101 defect structures with PBEsol, and then, with r²SCAN, the best at each charge that the defect held. A relaxation stops, often at its first step in the second functional, once it is predicted to gain under 4 meV more in the first or 8 meV in the second, and that gain is counted. One that runs out of steps may have up to 50 meV left. The size correction (after Kumagai and Oba) uses a static permittivity of 7.6 to 7.8 by axis. Each of two sites of Si had its own search through the charges. The numbers here are for the site Si1, on which the defect costs least in r²SCAN, to within 0.05 eV, at a charge of 0.", "VASP then relaxed the perfect cell and seven of the defect's structures in HSE06, on the same lattice. The perfect cell's atoms moved by up to 0.01 Å, which gained 0.00 eV, and the defect's structures were given the same moves beforehand. The valence-band top is the perfect cell's highest level, moved by r²SCAN's step from its k-point to the true top, and the gap of 6.1 eV is HSE06's by our DFT code.", "With r²SCAN, VASP also relaxed the states that are stable or nearly so in a larger supercell, of 168 atoms whose images lie 13.4 Å apart, and corrected them likewise. That changed their energies by −0.03 eV at +2, −0.02 eV at +1, −0.01 eV at 0, −0.04 eV at −1, −0.09 eV at −2 and −0.12 eV at −3. HSE06 wasn't run in that cell, and its energies at those charges are given the same changes.", "As the Fermi level rises through the gap, the defect's charge goes from +1 to 0, then −1, then −2. (+1/0) lies 0.37 eV above the valence-band top and 5.77 eV below the conduction-band bottom. (0/−1) lies 2.95 eV above the valence-band top and 3.19 eV below the conduction-band bottom. (−1/−2) lies 4.57 eV above the valence-band top and 1.57 eV below the conduction-band bottom.", "Counting from the valence-band top, the study from r²SCAN's energies, in the same gap, has (+2/+1) at 0.06 eV; (+1/0) at 0.88 eV; (0/−1) at 3.37 eV; (−1/−2) at 4.86 eV.", "At a charge of +1, with one unpaired electron and 81% of the atoms' spin on one Cr, it has 4 N at 1.77 to 1.81 Å, where Si had 4 N at 1.74 Å. At a charge of 0, with two unpaired electrons and 91% of the atoms' spin on one Cr, it has 4 N at 1.79 to 1.90 Å, where Si had 4 N at 1.74 Å. At a charge of −1, with three unpaired electrons and 96% of the atoms' spin on one Cr, it has 4 N at 1.86 to 1.96 Å, where Si had 4 N at 1.74 Å. At a charge of −2, with four unpaired electrons and 97% of the atoms' spin on one Cr, it has 4 N at 1.96 to 2.02 Å, where Si had 4 N at 1.74 Å.", "The defect's own relaxation in HSE06 gained 0.04 eV at +2, 0.01 eV at +1, 0.01 eV at 0, 0.01 eV at −1, 0.02 eV at −2, 0.02 eV at −3 and 0.03 eV at −4.", "At a charge of 0 the defect can capture an electron from the conduction-band bottom, which frees 3.19 eV. The atoms then move, by 1.2 amu^½ Å in mass-weighted distance, and give 0.90 eV to phonons, so the emission peaks at 2.28 eV. Of that relaxation, 0.25 eV is the correction for the cell's size, mostly for the ions' polarisation beyond it. The motion and its forces are only those within the cell. By the forces that set off that motion, the phonons' mean energy is 107 meV, and so the Huang–Rhys factor is 8.4. That makes the band 0.73 eV wide at half its height in the cold, and 0.74 eV at 300 K. The two states' parabolas cross 1.4 eV up, which is the classical barrier to capture without light. Any error in HSE06's gap passes into these energies. Stiff modes rule the phonons' mean energy, so the Huang–Rhys factor is a lower bound. This isn't the light of a transition within Cr's own d or f shells, which wasn't calculated. In our one test, HSE06 put the emission of C in GaN 0.6 eV too low.", "At a charge of 0 at least one starting structure didn't settle, or rearranged the whole cell, and is left out. Where Cr has a partly filled d or f shell, its levels are less sure, since its starting structures and spins are r²SCAN's, and a hybrid too can misplace such a shell.", "The levels on the other site are only for information, and are from r²SCAN's energies in the first supercell, counted from HSE06's valence-band top. On Si2 it costs 0.35 eV more in mid-gap, and has (+2/+1) at 0.12 eV; (+1/0) at 1.04 eV; (0/−1) at 3.40 eV; (−1/−2) at 4.59 eV; (−2/−4) at 5.90 eV.", "HSE06 often makes so wide a gap too narrow, by a few tenths of an eV or, in the widest, by over 2 eV, so levels may lie further from one edge or both than is given, and one just inside the true gap may be missed.", "Another form of this crystal is 3 meV per atom lower, so this one may be unstable to a distortion that this supercell can't hold."]}, "run_times": {"this_property": ["Our DFT code, r²SCAN single point (28 atoms, 36 k-points): 8 s on 4 vCPUs (AMD EPYC).", "Our DFT code, HSE06 single point with band energies (28 atoms, 24 k-points, bands at 1 k-point): 51 s on 16 vCPUs (AMD EPYC).", "Our DFT code, r²SCAN single point with band energies (28 atoms, 80 k-points, bands at 4 k-points): 10 s on 4 vCPUs (AMD EPYC).", "Our DFT code, r²SCAN DFPT Γ-point phonons, permittivity and Born charges with their ground state (28 atoms, 36 k-points, 36-point k-mesh for the density and further k-points of its own for the field's response): 52 s on 16 vCPUs (AMD EPYC).", "pydefect, finite-size charge corrections, 102 runs: 2 to 3 s each on 4 vCPUs (AMD EPYC), summing to 3.6 min.", "Its runs, timed or not, include those on the perfect crystal, and the semilocal search for the defect's structures."]}}